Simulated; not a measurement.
{"formula": "BaLa2F8", "space_group": "C2/m", "property": "electric field gradients and quadrupole couplings", "method": {"name": "r²SCAN", "program": "dft", "known_error": "In our tests on 74 crystals, 83 quadrupole couplings of various elements lay typically 10% from the measured ones, and within 25% four times in five, though small ones can be far off."}, "notes": ["The gradients are for atoms at rest. Vzz is the tensor's principal value of largest size. A coupling is the size of eQVzz/h, for the isotope's tabulated quadrupole moment Q (Stone, IAEA, INDC(NDS)-0833, 2021). A site's number counts its element's sites in the structure's order.", "The remaining notes are on the crystal's structure and ground state.", "The gap of a halide in r²SCAN is typically 25 to 35% too narrow, by our tests."], "structure": {"cell": {"a": 11.562, "b": 7.504, "c": 4.27, "beta": 104.25}, "sites": [["Ba", "2a", 0, 0, 0], ["La", "4i", 0.329, 0, 0.6072], ["F", "4i", 0.225, 0, 0.0341], ["F", "4i", 0.4462, 0, 0.2034], ["F", "8j", 0.1344, 0.1915, 0.4671]], "relaxed_in": "r²SCAN", "starting_structure": "a calculated one from the Alexandria database"}, "values": {"sites": {"Ba": {"Vzz_1e21_V_per_m2": -27.6, "asymmetry": 0.15, "isotope": "137Ba", "quadrupole_coupling_size_MHz": 157, "highest_NQR_line_MHz": 78.9}, "La": {"Vzz_1e21_V_per_m2": -7.4, "asymmetry": 0.03, "Vzz_axis": "towards a neighbouring F", "isotope": "139La", "quadrupole_coupling_size_MHz": 36.8, "highest_NQR_line_MHz": 7.89}, "F1": {"Vzz_1e21_V_per_m2": 2.03, "asymmetry": 0.35}, "F2": {"Vzz_1e21_V_per_m2": -0.95, "asymmetry": 0.34}, "F3": {"Vzz_1e21_V_per_m2": -1.57, "asymmetry": 0.71}}}, "ground_state": {"method": "r²SCAN", "program": "dft", "energy_above_hull_meV_per_atom": 95, "magnetic_order": "none"}, "notes_on_the_results": {"notes": ["The remaining notes are on the crystal's structure and ground state.", "Another structure of this formula, one built by analogy with a form of BaY₂F₈, in space group C2/m too but with its atoms arranged differently, lies 56 meV per atom below the crystal."]}, "run_times": {"this_property": ["r²SCAN single point with electric field gradients (11 atoms, 200 k-points): 31 s on 4 vCPUs (Intel Xeon)."]}}